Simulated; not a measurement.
{"formula": "Yb2In3Ga", "space_group": "P3m1", "property": "optical response and colour of a metal", "method": {"name": "r²SCAN", "program": "dft", "known_error": "In our tests on 21 metals, its reflectance near 633 nm missed the measured one by 4 percentage points in the median, but by 19 to 28 in copper, TiN and AuAl₂, and in an earlier test by 38 in VN."}, "notes": ["The spectrum is that of independent particles, without local fields or spin–orbit coupling. The free electrons' damping isn't calculated, but taken as 0.1 eV. The transitions between bands are smeared by 0.1 eV, and their lifetimes, which would smooth peaks and dips, are left out.", "A reflectance is a flat surface's at normal incidence, and the colour is that of its mirror reflection in daylight. They and ε are means over polarisations. The film is free-standing and has that mean ε, and the sunlight is AM1.5G. The sphere is far smaller than the wavelength, and a value for a range is a mean over photon energy. The dip is the lowest clear local minimum from 390 to 750 nm, and its place is only rough.", "Correlation, which makes the electrons of a narrow f band heavier, is left out, so the real plasma energies are probably lower. r²SCAN misplaces the f levels of Yb, so the transitions from or to them are unreliable.", "The lowest plasmon is taken as the first energy at which ε₁ rises through zero with an ε₂ under 2, or under 5 if that zero is sharp. The strongest peak of energy loss can lie far higher. Over 8 eV ε₁ often grazes zero, so the plasmon can be many eV wide, and another zero could have counted. Its energy hasn't been tested against measurement.", "The remaining notes are on the crystal's structure and ground state.", "r²SCAN binds trivalent Yb too weakly, by about 0.6 eV for each Yb atom beyond its usual error, and divalent YbCl₂ by 0.4, in our tests against measurement. It also puts Yb's filled 4f levels too high, which narrows the gap of a compound of divalent Yb or closes it."], "caution": "The crystal's structure or ground state is in some doubt; see the notes after the results.", "values": {"unscreened_plasma_energy_of_free_electrons_eV": 2.43, "least_unscreened_plasma_energy_over_polarisations_eV": 1.65, "polarisation_of_plasmon_and_onset": "across c", "lowest_plasmon_eV": 12.05, "interband_onset_eV": null, "reflectance_percent": {"450 nm": 61, "550 nm": 66, "633 nm": 60, "650 nm": 58}, "permittivity_at_633_nm": {"ε1": 26, "ε2": 42}, "dip_in_reflectance": {"wavelength_nm": 410, "reflectance_percent": 59}, "interband_ε2": {"0.5 eV": 34, "0.75 eV": 27, "1 eV": 23, "1.25 eV": 26, "1.5 eV": 20, "2 eV": 47, "3 eV": 18, "5 eV": 5.0}, "colour_CIELAB": {"L*": 85, "a*": -3, "b*": 4, "C*": 5}, "sunlight_absorbed_by_an_opaque_piece_percent": 43, "daylight_through_a_10_nm_film_percent": 10, "width_of_hyperbolic_range_eV": 0.0, "absorption_of_a_small_sphere_in_water_um2_per_um3": {"400 to 700 nm": 9.8, "700 to 1350 nm": 3.6}, "mean_interband_ε2_from_800_to_2500_nm": 25}, "structure": {"cell": {"a": 4.781, "c": 7.495}, "sites": [["Yb", "1a", 0, 0, 0], ["Yb", "1a", 0, 0, 0.4852], ["In", "1b", "1/3", "2/3", 0.212], ["In", "1b", "1/3", "2/3", 0.7936], ["In", "1c", "2/3", "1/3", 0.6949], ["Ga", "1c", "2/3", "1/3", 0.3001]], "relaxed_in": "r²SCAN", "starting_structure": "a calculated one from the Open Quantum Materials Database"}, "ground_state": {"method": "r²SCAN", "program": "dft", "energy_above_hull_meV_per_atom": 25, "magnetic_order": "none"}, "notes_on_the_results": {"notes": ["The free electrons' plasma energy is 2.43 eV (2.7 across c and 1.7 along c). The plasmon is given for light polarised across c, where the crystal conducts best. That polarisation's ε₁ first rises through zero at 0.38 eV, but with an ε₂ of 52 that is too damped to count as a plasmon. The lowest zero that is sharp, or has little loss, is the plasmon at 12.05 eV.", "Up to 8 eV, the mean ε₂ of the transitions between bands has local peaks of 34 at 0.5 eV and 51 at 2.1 eV. For light polarised across c, the ε₂ of the transitions between bands is already over 1 at 0.3 eV, the lowest energy that is looked at, so no onset is given. A clear window, in which it stays under 1 just above the plasmon, is looked for only where the plasmon lies under 5 eV.", "At 633 nm, depending on the polarisation, it reflects 59% across c and 64% along c, a contrast of 5 points.", "The absorption of a small sphere of it in water has no strong, clear peak between 0.5 and 5 eV, but rises to 92 μm² per μm³ by 5 eV. The sphere's plasmon needs ε₁ near −3.5 and a small ε₂.", "From 0.3 eV, the lowest energy that is looked at, to 0.37 eV, ε₁ is negative for one polarisation and positive for another, and that is the widest of several such stretches. But to count as hyperbolic it has to be larger in size than ε₂ in both, and no such range is 0.05 eV wide. Within that stretch it comes nearest at 0.30 eV, where ε is −18 + 59i across c and 18 + 23i along c.", "The remaining notes are on the crystal's structure and ground state.", "Spin–orbit coupling takes the ground state's density of states at the Fermi level from 0.30 to 1.52 per eV per atom. So large a change may come from a sharp peak, and is then unreliable."]}, "run_times": {"this_property": ["r²SCAN single point with independent-particle optics (6 atoms, 450 k-points, 103 bands, k·p interpolation between the k-points): 1.8 min on 4 vCPUs (Intel Xeon)."]}}